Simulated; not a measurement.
{"material": "Ag(001) on C-ended MoC(0001) (tungsten carbide structure)", "family": "metal films on conducting carbides and nitrides", "design": {"metal": "Ag(001)", "substrate": "MoC(0001):C"}, "interface": "Ag(001) on C-ended MoC(0001) (tungsten carbide structure)", "metal_structure": "fcc", "model": "A clean film on a clean face, at 0 K. It is strained to a common cell with at least six of its atoms to a layer, and never to a smaller one or a multiple of that, even where the two lattices match, so it usually meets the face at many different sites. The work of adhesion is the work to part them, or twice the metal's surface energy if that is less. The contact angle follows from it by the Young–Dupré equation.", "method": "r²SCAN+rVV10 with PAW at 450 eV, in the DFT code. The learned potential PET-MAD searched for the face's reconstruction and the film's placing, and DFT relaxed the lowest that it found, with the ceramic's lower half held and the film's outer layers rigid. There is no dipole correction. Each material's crystal and surface energy, and an insulator's band edges, were calculated once beforehand, and aren't among this design's timed runs.", "check_against_measurements": {"summary": "The work of adhesion was compared with published wetting, mostly read at second hand (Samsonov 1980, Xiao 1996, Nicholas 1998, Frage 2002, and others). Nearly all is of liquid drops, whose works were divided by 0.78, the median ratio of the liquids' measured tensions to the calculated surface energies. Only six pairs on these crystals were scored, too few for a verdict. Changes between Ag, Cu, Co and Ni on TiN were 0.89 J/m² off, against 1.68 for predicting none. The one change of substrate was 2.7 J/m² off, against a single doubtful angle for Co on ZrN, so the least change is supported only for a change of metal. On TiN and TiC, Ag, Cu, Co and Sn came out 0.5 to 1.2 J/m² too high. Pairs that reacted in the laboratory or were disputed were left out, though some are allowed here, such as Co on TiC. The angle was not scored, and the height is unchecked. Those six are all on the rock salt structure. Two that were found later, Cu on Mo₂C and Ag on Ti₂SnC, were missed by 0.1 and 0.2 J/m². The second was calculated to wet fully, so its value is just twice silver's surface energy. The other structures are unchecked, as are films of Sb, Bi and compounds.", "properties": {"work of adhesion": {"bar": "missed, with an error in a change of 1.30 J/m² where at most 0.45 was allowed, on 4 independent changes where 8 were needed", "least_change_taken_as_resolved": "1.5 J/m²"}}}, "warnings": ["This face's ending names its highest atoms, or an ionic crystal's highest cation, which needn't make up its whole outer plane."], "caution": "Some of these results are doubtful; see the notes after them.", "work_of_adhesion_J_per_m2": 2.59, "work_to_part_J_per_m2": 2.74, "work_to_part_before_sides_relax_J_per_m2": 3.21, "work_to_part_by_PET_MAD_J_per_m2": 2.83, "given_back_as_sides_relax_J_per_m2": {"film": 0.24, "ceramic": 0.22}, "contact_angle_degrees": 0, "metal_surface_energy_J_per_m2": 1.29, "ceramic_surface_energy_mean_of_both_faces_J_per_m2": 5.04, "first_layer_above_highest_ceramic_atom_angstrom": 1.68, "first_layer_to_nearest_ceramic_atom": {"Ag–Mo": {"least_angstrom": 2.86, "mean_angstrom": 2.93, "film_atoms": 11, "film_atoms_near_the_least": 10, "near_means_within_angstrom": 0.35}, "Ag–C": {"least_angstrom": 2.14, "mean_angstrom": 2.27, "film_atoms": 11, "film_atoms_near_the_least": 11, "near_means_within_angstrom": 0.35}}, "in_the_top_angstrom_of_a_cell_of_the_bare_face": "1 C", "area_angstrom2": 87.8, "film_principal_strains": [0.0084, -0.0473], "angle_as_laid_between_film_shortest_in_plane_bond_and_face_shortest_repeat_degrees": 13.9, "k_mesh": [3, 3, 1], "crystals": ["MoC is indexed in P-6m2, with a = 2.906 Å, c = 2.815 Å, as DFT relaxed it. It started from the Materials Project's entry mp-2305, which PET-MAD relaxed first."], "structure_relaxed_by_PET_MAD": {"cell_angstrom": [[-8.718, 0.0, 0.0], [2.906, -10.067, 0.0], [0.0, 0.0, 25.993]], "elements": ["Mo", "Mo", "Mo", "Mo", "Mo", "Mo", "Mo", "Mo", "Mo", "Mo", "Mo", "Mo", "C", "C", "C", "C", "C", "C", "C", "C", "C", "C", "C", "C", "Mo", "Mo", "Mo", "Mo", "Mo", "Mo", "Mo", "Mo", "Mo", "Mo", "Mo", "Mo", "C", "C", "C", "C", "C", "C", "C", "C", "C", "C", "C", "C", "Mo", "Mo", "Mo", "Mo", "Mo", "Mo", "Mo", "Mo", "Mo", "Mo", "Mo", "Mo", "C", "C", "C", "C", "C", "C", "C", "C", "C", "C", "C", "C", "Ag", "Ag", "Ag", "Ag", "Ag", "Ag", "Ag", "Ag", "Ag", "Ag", "Ag", "Ag", "Ag", "Ag", "Ag", "Ag", "Ag", "Ag", "Ag", "Ag", "Ag", "Ag", "Ag", "Ag", "Ag", "Ag", "Ag", "Ag", "Ag", "Ag", "Ag", "Ag", "Ag", "Ag", "Ag", "Ag", "Ag", "Ag", "Ag", "Ag", "Ag", "Ag", "Ag", "Ag"], "positions_angstrom": [[-4.359, -7.55, 5.5], [-5.812, -5.033, 5.5], [-7.265, -2.516, 5.5], [-1.453, -7.55, 5.5], [-2.906, -5.033, 5.5], [-4.359, -2.516, 5.5], [-2.906, -10.066, 5.5], [1.453, -7.55, 5.5], [0.0, -5.033, 5.5], [-1.453, -2.516, 5.5], [0.0, -10.066, 5.5], [-5.812, -10.066, 5.5], [-4.359, -5.872, 6.826], [-5.812, -3.356, 6.826], [-7.265, -0.839, 6.826], [-1.453, -5.872, 6.826], [-2.906, -3.356, 6.826], [-4.359, -0.839, 6.826], [-2.906, -8.389, 6.826], [1.453, -5.872, 6.826], [0.0, -3.356, 6.826], [-1.453, -0.839, 6.826], [0.0, -8.389, 6.826], [-5.812, -8.389, 6.826], [-4.359, -7.55, 8.279], [-5.812, -5.033, 8.279], [-7.265, -2.517, 8.279], [-1.453, -7.55, 8.279], [-2.906, -5.033, 8.279], [-4.359, -2.517, 8.279], [-5.812, 0.0, 8.279], [1.453, -7.55, 8.279], [0.0, -5.033, 8.279], [-1.453, -2.517, 8.279], [-2.906, 0.0, 8.279], [0.0, 0.0, 8.279], [-4.355, -5.875, 9.628], [-5.811, -3.35, 9.625], [-7.268, -0.838, 9.632], [-1.454, -5.872, 9.628], [-2.898, -3.352, 9.63], [-4.359, -0.836, 9.633], [-2.908, -8.389, 9.629], [1.448, -5.873, 9.618], [0.001, -3.351, 9.637], [-1.449, -0.842, 9.641], [-0.001, -8.394, 9.627], [-5.809, -8.391, 9.633], [-4.355, -7.55, 11.164], [-5.82, -5.041, 11.134], [-7.255, -2.519, 11.16], [-1.443, -7.552, 11.15], [-2.902, -5.044, 11.161], [-4.362, -2.516, 11.155], [-5.805, 0.003, 11.15], [1.452, -7.552, 11.145], [0.005, -5.041, 11.153], [-1.445, -2.523, 11.168], [-2.908, -0.002, 11.167], [0.004, 0.004, 11.157], [-4.38, -5.868, 12.329], [-5.797, -3.383, 12.318], [-7.259, -0.833, 12.33], [-1.456, -5.884, 12.312], [-2.903, -3.363, 12.327], [-4.377, -0.85, 12.332], [-2.896, -8.395, 12.316], [1.455, -5.879, 12.285], [0.034, -3.364, 12.346], [-1.43, -0.843, 12.356], [0.004, -8.394, 12.299], [-5.81, -8.377, 12.346], [-6.811, -12.531, 14.105], [-10.326, -5.167, 14.298], [-7.654, -6.015, 14.327], [-8.429, -8.764, 14.336], [-9.312, -11.482, 14.226], [-10.096, -14.294, 14.044], [-11.017, -7.828, 14.274], [-11.853, -10.472, 14.108], [-4.1, -13.217, 14.116], [-13.721, -7.095, 14.109], [-5.871, -9.859, 14.071], [-4.928, -11.516, 16.258], [-5.706, -14.223, 16.315], [-5.938, -5.084, 16.266], [-6.703, -7.873, 16.326], [-7.547, -10.647, 16.313], [-8.406, -13.384, 16.302], [-9.387, -6.947, 16.385], [-10.206, -9.722, 16.347], [-11.031, -12.448, 16.253], [-12.086, -6.071, 16.31], [-12.843, -8.826, 16.276], [-6.632, -12.456, 18.456], [-10.331, -5.135, 18.456], [-7.689, -6.05, 18.456], [-8.482, -8.796, 18.456], [-9.274, -11.541, 18.456], [-10.067, -14.287, 18.456], [-11.123, -7.881, 18.456], [-11.916, -10.626, 18.456], [-3.99, -13.372, 18.456], [-13.765, -6.966, 18.456], [-5.84, -9.711, 18.456], [-4.915, -11.541, 20.493], [-5.708, -14.287, 20.493], [-5.972, -5.135, 20.493], [-6.764, -7.881, 20.493], [-7.557, -10.626, 20.493], [-8.349, -13.372, 20.493], [-9.406, -6.966, 20.493], [-10.199, -9.711, 20.493], [-10.991, -12.456, 20.493], [-12.048, -6.05, 20.493], [-12.84, -8.796, 20.493]]}, "structure_relaxed_by_DFT": {"cell_angstrom": [[-8.718, 0.0, 0.0], [2.906, -10.067, 0.0], [0.0, 0.0, 25.993]], "elements": ["Mo", "Mo", "Mo", "Mo", "Mo", "Mo", "Mo", "Mo", "Mo", "Mo", "Mo", "Mo", "C", "C", "C", "C", "C", "C", "C", "C", "C", "C", "C", "C", "Mo", "Mo", "Mo", "Mo", "Mo", "Mo", "Mo", "Mo", "Mo", "Mo", "Mo", "Mo", "C", "C", "C", "C", "C", "C", "C", "C", "C", "C", "C", "C", "Mo", "Mo", "Mo", "Mo", "Mo", "Mo", "Mo", "Mo", "Mo", "Mo", "Mo", "Mo", "C", "C", "C", "C", "C", "C", "C", "C", "C", "C", "C", "C", "Ag", "Ag", "Ag", "Ag", "Ag", "Ag", "Ag", "Ag", "Ag", "Ag", "Ag", "Ag", "Ag", "Ag", "Ag", "Ag", "Ag", "Ag", "Ag", "Ag", "Ag", "Ag", "Ag", "Ag", "Ag", "Ag", "Ag", "Ag", "Ag", "Ag", "Ag", "Ag", "Ag", "Ag", "Ag", "Ag", "Ag", "Ag", "Ag", "Ag", "Ag", "Ag", "Ag", "Ag"], "positions_angstrom": [[-4.359, -7.55, 5.5], [-5.812, -5.033, 5.5], [-7.265, -2.516, 5.5], [-1.453, -7.55, 5.5], [-2.906, -5.033, 5.5], [-4.359, -2.516, 5.5], [-2.906, -10.066, 5.5], [1.453, -7.55, 5.5], [0.0, -5.033, 5.5], [-1.453, -2.516, 5.5], [0.0, -10.066, 5.5], [-5.812, -10.066, 5.5], [-4.359, -5.872, 6.826], [-5.812, -3.356, 6.826], [-7.265, -0.839, 6.826], [-1.453, -5.872, 6.826], [-2.906, -3.356, 6.826], [-4.359, -0.839, 6.826], [-2.906, -8.389, 6.826], [1.453, -5.872, 6.826], [0.0, -3.356, 6.826], [-1.453, -0.839, 6.826], [0.0, -8.389, 6.826], [-5.812, -8.389, 6.826], [-4.359, -7.55, 8.279], [-5.812, -5.033, 8.279], [-7.265, -2.517, 8.279], [-1.453, -7.55, 8.279], [-2.906, -5.033, 8.279], [-4.359, -2.517, 8.279], [-5.812, 0.0, 8.279], [1.453, -7.55, 8.279], [0.0, -5.033, 8.279], [-1.453, -2.517, 8.279], [-2.906, 0.0, 8.279], [0.0, 0.0, 8.279], [-4.354, -5.873, 9.63], [-5.808, -3.353, 9.632], [-7.27, -0.843, 9.633], [-1.452, -5.875, 9.632], [-2.9, -3.356, 9.635], [-4.357, -0.839, 9.636], [-2.912, -8.392, 9.631], [1.454, -5.871, 9.63], [-0.0, -3.359, 9.634], [-1.456, -0.839, 9.637], [-0.004, -8.387, 9.635], [-5.82, -8.389, 9.634], [-4.368, -7.554, 11.127], [-5.794, -5.028, 11.112], [-7.261, -2.524, 11.128], [-1.458, -7.553, 11.122], [-2.895, -5.033, 11.127], [-4.343, -2.514, 11.126], [-5.815, -0.013, 11.123], [1.452, -7.547, 11.145], [0.007, -5.032, 11.141], [-1.445, -2.517, 11.136], [-2.907, 0.001, 11.132], [-0.007, -0.005, 11.135], [-4.338, -5.884, 12.306], [-5.79, -3.35, 12.31], [-7.273, -0.852, 12.308], [-1.438, -5.884, 12.299], [-2.884, -3.358, 12.33], [-4.355, -0.841, 12.322], [-2.925, -8.415, 12.284], [1.497, -5.846, 12.274], [0.005, -3.359, 12.312], [-1.452, -0.841, 12.339], [0.001, -8.38, 12.309], [-5.819, -8.407, 12.307], [-7.17, -12.602, 14.059], [-11.374, -5.051, 13.999], [-8.026, -6.456, 14.156], [-8.732, -9.892, 13.986], [-10.014, -12.498, 14.012], [-11.393, -14.988, 13.972], [-10.483, -7.694, 13.997], [-11.768, -10.208, 14.002], [-4.354, -12.794, 13.987], [-13.352, -7.54, 14.012], [-5.905, -10.057, 14.054], [-5.27, -11.78, 16.312], [-6.042, -14.494, 15.969], [-6.373, -5.524, 16.394], [-7.043, -8.282, 16.055], [-7.862, -10.973, 16.316], [-8.715, -13.645, 16.316], [-9.625, -7.171, 16.423], [-10.429, -9.962, 16.307], [-11.403, -12.785, 16.304], [-12.349, -6.338, 16.277], [-13.098, -9.106, 16.297], [-6.946, -12.754, 18.42], [-10.645, -5.433, 18.42], [-8.003, -6.348, 18.42], [-8.796, -9.093, 18.42], [-9.588, -11.839, 18.42], [-10.381, -14.584, 18.42], [-11.438, -8.178, 18.42], [-12.23, -10.924, 18.42], [-4.305, -13.669, 18.42], [-14.079, -7.263, 18.42], [-6.154, -10.008, 18.42], [-5.229, -11.839, 20.458], [-6.022, -14.584, 20.458], [-6.286, -5.433, 20.458], [-7.078, -8.178, 20.458], [-7.871, -10.924, 20.458], [-8.664, -13.669, 20.458], [-9.72, -7.263, 20.458], [-10.513, -10.008, 20.458], [-11.305, -12.754, 20.458], [-12.362, -6.348, 20.458], [-13.155, -9.093, 20.458]]}, "work_of_adhesion_is_capped": "The calculated work to part is larger than the metal's own work of cohesion, so the work of adhesion is the latter. The work to part is the interface's, and a margin of under about 0.1 J/m² doesn't settle which would break first.", "notes_on_the_results": {"warnings": ["The first layer's atoms have moved sideways against one another by 0.8 Å in rms, so that layer has turned or rearranged under the rest of the film, and the results are for that structure. In PET-MAD this placing takes 2.83 J/m² to part, against a median of 2.83 for all 16."]}, "run_times": ["search of a film's placings with PET-MAD (116 atoms): 65 s on 16 vCPUs (AMD EPYC).", "r²SCAN+rVV10 relaxation of a slab, 5 runs (44 to 116 atoms): 83 to 2,425 s each on 16 vCPUs (AMD EPYC, Intel Xeon)."]}